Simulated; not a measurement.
{"formula": "IrTe2Cl", "space_group": "R3m", "property": "electric field gradients and quadrupole couplings", "method": {"name": "r²SCAN+rVV10", "program": "dft", "known_error": "These runs use's own PAW data, which differ from the ground state's."}, "notes": ["The gradients are for atoms at rest. Vzz is the tensor's principal value of largest size. A coupling is the size of eQVzz/h, for the isotope's tabulated quadrupole moment Q (Stone, IAEA, INDC(NDS)-0833, 2021). A site's number counts its element's sites in the structure's order.", "Spin–orbit coupling is left out, which can move the gradients at and beside Ir and Te. In our tests it moved some heavy elements' by next to nothing, and Bi's in Bi₂Se₃ by over half.", "The remaining notes are on the crystal's structure and ground state.", "Without spin–orbit coupling, a narrow gap in r²SCAN+rVV10 of a compound of Sb, Te, Hg or Tl can be too wide as well as too narrow.", "With spin–orbit coupling a gap in r²SCAN+rVV10 is usually too narrow, so it needn't be nearer the real one than the gap without."], "caution": "The crystal's structure or ground state is in some doubt; see the notes after the results.", "values": {"sites": {"Ir": {"Vzz_1e21_V_per_m2": 18.6, "asymmetry": 0.0, "Vzz_axis": "along c", "isotope": "191Ir", "quadrupole_coupling_size_MHz": 367, "highest_NQR_line_MHz": 184}, "Te1": {"Vzz_1e21_V_per_m2": -12.7, "asymmetry": 0.0}, "Te2": {"Vzz_1e21_V_per_m2": 72.0, "asymmetry": 0.0}, "Cl": {"Vzz_1e21_V_per_m2": 26.5, "asymmetry": 0.0, "isotope": "35Cl", "quadrupole_coupling_size_MHz": 52.3, "highest_NQR_line_MHz": 26.1}}}, "structure": {"cell": {"a": 4.051, "c": 23.556}, "sites": [["Ir", "3a", 0, 0, 0], ["Te", "3a", 0, 0, 0.2722], ["Te", "3a", 0, 0, 0.7119], ["Cl", "3a", 0, 0, 0.8139]], "relaxed_in": "r²SCAN+rVV10", "starting_structure": "a calculated one from the Alexandria database"}, "ground_state": {"method": "r²SCAN+rVV10", "program": "dft", "energy_above_hull_meV_per_atom": 150, "magnetic_order": "none"}, "notes_on_the_results": {"notes": ["By Löwdin's projections in the DFT code, Ir's d orbitals hold 8.13 electrons, and dxy + dx²−y² − (dxz + dyz)/2 − dz² is 0.00, with z along the axis of Vzz. These counts move charge from anions to cations, so they compare only between sites with like neighbours, and to about 0.03 electron. A positive imbalance makes Vzz more positive, but uneven p orbitals, which aren't counted, often outweigh it.", "The gradient at Ir is less sure than the known error says.", "The remaining notes are on the crystal's structure and ground state.", "The crystal's relaxation moved far from the starting structure.", "The crystal's relaxation began in space group Cm with 4 atoms in the primitive cell, and ended within 0.03 Å of the higher symmetry of space group R3m.", "The crystal lies 150 meV per atom above another structure of this formula, one from our own calculations in space group Pca2_1."]}, "run_times": {"this_property": ["r²SCAN+rVV10 single point with electric field gradients (4 atoms, 324 k-points): 14 s on 4 vCPUs (Intel Xeon).", "r²SCAN+rVV10 single point (4 atoms, 324 k-points): 31 s on 4 vCPUs (Intel Xeon).", "Together these used 3.0 vCPU-minutes."]}}